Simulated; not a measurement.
{"formula": "HfTiSe4", "space_group": "P2/m", "property": "Bader charges", "method": {"name": "r²SCAN+rVV10, with Bader's analysis of the density", "program": "our DFT code", "known_error": "In our tests on over 100 crystals, our DFT code's and VASP's mean charges of an element differed by 0.01 e in the median, and by about 0.3 e at most, in perchlorates, where our DFT code's match a calculation with all the electrons."}, "notes": ["A Bader charge is not an oxidation state: in a salt it's usually smaller, and in an alloy it also counts how the atoms share the space.", "Our own script averages the atoms' charges, and gives any maximum of the density on a bond between two like atoms of a non-metal or metalloid to those atoms.", "The values leave out spin–orbit coupling."], "caution": "The crystal's structure or ground state is in some doubt; see the notes after the results.", "values": {"mean_charges_e": {"Hf": 2.05, "Ti": 1.74, "Se": -0.95}, "mean_basin_volumes_Å3": {"Hf": 12.9, "Ti": 9.7, "Se": 29.9}}, "structure": {"cell": {"a": 6.129, "b": 3.657, "c": 6.335, "beta": 90.04}, "sites": [["Hf", "1a", 0, 0, 0], ["Ti", "1f", 0, 0.5, 0.5], ["Se", "2m", 0.2472, 0, 0.3429], ["Se", "2n", 0.2543, 0.5, 0.8241]], "relaxed_in": "r²SCAN+rVV10", "starting_structure": "a calculated one from the Materials Project"}, "ground_state": {"method": "r²SCAN+rVV10", "program": "our DFT code", "energy_above_hull_meV_per_atom": 15, "magnetic_order": "none"}, "notes_on_the_results": {"notes": ["The remaining notes are on the crystal's structure and ground state.", "In r²SCAN+rVV10, a gap as narrow as this crystal's is often half the real one, or less."]}, "run_times": {"this_property": ["Our DFT code, r²SCAN+rVV10 single point with Bader charges (6 atoms, 576 k-points): 11 s on 16 vCPUs (AMD EPYC)."]}}